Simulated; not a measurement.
{"formula": "AlSb", "crystal": "AlSb", "space_group": "F-43m", "property": "the lattice thermal conductivity of a pure crystal", "method": {"programs": "VASP 6.6.1 for the forces, phono3py 4.13 for three-phonon scattering and the Boltzmann equation, FourPhonon 1.3 for four-phonon scattering, and our own scripts for the sum over the three lowest branches, isotope scattering (by Tamura's formula), relaxations and force constants", "steps": ["The pure crystal was relaxed in each method, at 0 K and with no thermal expansion. HSE06's was relaxed in r²SCAN with the hybrid's change in the forces and stress added, as found in a supercell of 64 atoms.", "Its harmonic force constants come from moving each atom by ±0.02 Å, in r²SCAN in a supercell of 216 atoms. HSE06's and PBEsol's are those, plus the method's own difference from r²SCAN in 64 atoms. Each supercell has one k-point, away from Γ, and a cutoff of 420 eV. The dipoles' long-range part has VASP's Born charges in PBEsol, and the electronic permittivity in r²SCAN from our DFT code. It's multiplied by 1.05 in HSE06 and 0.91 in PBEsol, as fitted to their distant force constants.", "Its third- and fourth-order constants were fitted to the forces in small, randomly shaken supercells, in r²SCAN and in PBEsol. HSE06 has no fit of its own. It takes r²SCAN's, with the third order multiplied by 1.04, the ratio of the two methods' cubic forces in one shaken supercell.", "The conductivity is the lattice's alone, with three-phonon, four-phonon and natural isotope scattering, and is a mean over directions unless one is named. Relaxation times were summed over a mesh of 29,791 wavevectors, except in the three lowest branches, which our own script summed over 6,000 distinct ones that crowd towards Γ. There the three- and four-phonon rates are interpolated, with the three-phonon ones near Γ calculated on meshes two and four times as fine. For longer waves than were calculated, both are taken to fall as the square of the frequency. What the full solution of the Boltzmann equation adds to the relaxation times' result was taken from a mesh of 9,261 wavevectors, and the tunnelling between branches was added."], "known_error": "Against measurements on 12 pure diamond, zincblende and wurtzite crystals at 300 K, the conductivity is typically off by 6% in r²SCAN, 7% in HSE06 and 8% in PBEsol, and ten are within 20% in every method. CdTe and ZnTe are 22 to 64% too high, though those samples conduct about a quarter less than handbooks give. No oxide, and no other structure, was among them. "}, "results": {"r²SCAN": {"mean_conductivity_W_per_m_K": {"200 K": 104, "300 K": 62.6, "400 K": 42.9, "600 K": 25.1}, "at_300_K_W_per_m_K": {"with no isotope scattering": 66.1, "with boundaries that limit free paths to 20 nm": 6.33, "with boundaries that limit free paths to 100 nm": 17.9, "with boundaries that limit free paths to 1000 nm": 42.6}, "below_which_10_50_and_90_percent_of_the_heat_is_carried_by_relaxation_times_at_300_K": {"frequency_THz": [0.64, 1.9, 3.1], "free_path_nm": [72, 350]}, "highest_phonon_THz": 10.3, "the_three_speeds_of_sound_averaged_over_directions_km_per_s": [2.6, 2.97, 4.88]}, "PBEsol": {"mean_conductivity_W_per_m_K": {"200 K": 68.7, "300 K": 40.7, "400 K": 28.0, "600 K": 16.6}, "at_300_K_W_per_m_K": {"with no isotope scattering": 41.6, "with boundaries that limit free paths to 20 nm": 5.02, "with boundaries that limit free paths to 100 nm": 12.2, "with boundaries that limit free paths to 1000 nm": 25.9}, "below_which_10_50_and_90_percent_of_the_heat_is_carried_by_relaxation_times_at_300_K": {"frequency_THz": [0.45, 1.3, 2.7], "free_path_nm": [39, 400]}, "highest_phonon_THz": 10.1, "the_three_speeds_of_sound_averaged_over_directions_km_per_s": [2.41, 2.78, 4.69]}}, "structure": {"cell_in_Å": {"r²SCAN": {"a": 6.184}, "PBEsol": {"a": 6.169}}, "sites_in_r²SCAN": [["Al", "4a", 0.0, 0.0, 0.0], ["Sb", "4c", 0.25, 0.25, 0.25]], "starting_structure": "a measured one from the Crystallography Open Database"}, "run_times": ["r²SCAN relaxation of the host in VASP (2 atoms): 126 s on 16 vCPUs (AMD EPYC).", "r²SCAN single point of the host's supercell in VASP, 36 runs (64 to 216 atoms): 28 to 1,463 s each on 32 vCPUs (AMD EPYC, Intel Xeon).", "r²SCAN force constants of the host in VASP, 2 runs (216 atoms): 982 to 2,313 s each on 32 vCPUs (AMD EPYC, Intel Xeon).", "the choice of shaken supercells: 2 s on 4 vCPUs (AMD EPYC).", "r²SCAN forces in a shaken supercell of the host in VASP, 38 runs (16 to 32 atoms): 48 to 466 s each on 16 vCPUs (AMD EPYC, Intel Xeon).", "PBEsol relaxation of the host in VASP (2 atoms): 59 s on 16 vCPUs (AMD EPYC).", "PBEsol Born charges of the host in VASP (2 atoms): 88 s on 32 vCPUs (AMD EPYC).", "the fit of the host's anharmonic force constants, 2 runs: 2 to 3 s each on 16 vCPUs (AMD EPYC, Intel Xeon).", "three-phonon and isotope scattering in phono3py, 3 runs: 477 to 681 s each on 16 vCPUs (AMD EPYC).", "four-phonon scattering in FourPhonon, 12 runs: 16 to 31 s each on 16 vCPUs (AMD EPYC, Intel Xeon).", "three-phonon scattering near Γ, on finer meshes, in phono3py, 9 runs: 70 to 196 s each on 16 vCPUs (AMD EPYC, Intel Xeon).", "the pure crystal's Boltzmann equation in phono3py, 3 runs: 133 to 190 s each on 16 vCPUs (AMD EPYC, Intel Xeon).", "HSE06 single point of the host's supercell in VASP, 20 runs (64 atoms): 121 to 237 s each on 32 vCPUs (AMD EPYC, Intel Xeon).", "r²SCAN relaxation of the host, with the hybrid's change in its forces and stress added, in VASP, 2 runs (2 atoms): 46 to 83 s each on 16 vCPUs (AMD EPYC, Intel Xeon).", "HSE06 force constants of the host in VASP, 2 runs (64 atoms): 552 to 994 s each on 32 vCPUs (AMD EPYC, Intel Xeon).", "r²SCAN force constants of the host in VASP, 2 runs (64 atoms): 275 to 352 s each on 16 vCPUs (AMD EPYC, Intel Xeon).", "PBEsol single point of the host's supercell in VASP, 16 runs (64 atoms): 16 to 84 s each on 32 vCPUs (AMD EPYC, Intel Xeon).", "PBEsol force constants of the host in VASP, 2 runs (64 atoms): 100 to 109 s each on 16 vCPUs (AMD EPYC).", "PBEsol forces in a shaken supercell of the host in VASP, 38 runs (16 to 32 atoms): 30 to 207 s each on 16 vCPUs (AMD EPYC, Intel Xeon)."]}